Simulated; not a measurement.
{"material": "amorphous SiO₂/largely crystalline HfO₂ with an oxide layer of 75% Ba and 25% Pb", "family": "dipole layers between amorphous silica and largely crystalline hafnia", "design": {"dopant": "Pb", "codopant": "Ba", "share": 75}, "added_cations_1e14_per_cm2": {"Ba": 5.44, "Pb": 1.81}, "method": "Learned potentials made this structure. NEP89 quenched the two films, and PET-MAD relaxed them, and then, with every mass set to 25 u, melted the middle of the stack at 5000 K, held it at 3200 K for 4.5 ps, cooled it to 1400 K in 9 ps and then to 100 K, and relaxed it. r²SCAN at 500 eV (PAW, Γ point, dipole correction) then relaxed it for up to 12 steps, towards 0.12 eV/Å. Atoms tagged 0 stayed where the potentials put them, and those tagged 2 moved as one body. The undoped stacks' and crystalline oxides' values were calculated beforehand in the DFT code, with the same PAW files. A threshold shift is the vacuum step of a blank, which is the same stack with a layer of HfO₂, less this stack's.", "check_against_measurements": "This method missed its check: for six elements, differences between mean shifts were 0.32 V off, where 0.25 was allowed and predicting no change gives 0.44. That supports a large change's direction, and not its size. The other quantities are unchecked. No measured shift was compared for Ba. No measured shift was compared for Pb.", "limits": "There is no silicon channel, gate metal or fixed charge, and the layer was put at the interface by hand. The potentials have no explicit long-range electrostatics. PET-MAD's energies favour large dipoles more than r²SCAN's do, so it probably exaggerates differences between layers. The slab's free faces can set its gap. The melt's height is fixed by an assumed volume for each oxide, which the added thickness mostly repeats.", "note": "This is one small glass. Its step scatters from glass to glass by 0.6 to 1.2 V, depending on the layer, so only the mean of many is a prediction. A state's shares are as the DFT code divides it among the atoms, and another division would give other shares.", "zero_of_the_shifts": "The blank only adds HfO₂ to HfO₂, which should shift nothing, yet its vacuum step lies 0.26 ± 0.05 V from that of the stack with no layer, for an unknown cause. So the zero of these shifts is unsure by about that much, and those from the blank were mostly more negative than the measured ones.", "threshold_shift_of_all_cells_V": {"mean": -1.368, "standard_error": 0.085, "cells": 128, "mean_from_the_stack_with_no_layer": -1.103}, "r2SCAN": {"vacuum_step_hafnia_less_silica_eV": 0.451, "slab_gap_eV": 3.817, "highest_filled_state_shares": {"O": 0.95, "Si": 0.0, "Hf": 0.04, "Ba": 0.0, "Pb": 0.0}, "lowest_empty_state_shares": {"O": 0.68, "Si": 0.21, "Hf": 0.01, "Ba": 0.07, "Pb": 0.04}, "threshold_shift_V": -2.096, "largest_force_left_eV_per_angstrom": 0.368, "dopants": {"Ba": {"effective_coordination_number": 5.65, "oxygen_bond_angstrom": 2.67, "share_of_its_oxygens_on_Si": 0.66, "share_of_its_oxygens_on_Hf": 0.38}, "Pb": {"effective_coordination_number": 3.55, "oxygen_bond_angstrom": 2.307, "share_of_its_oxygens_on_Si": 0.29, "share_of_its_oxygens_on_Hf": 0.86}}, "Si_O_Si_bridges": 45, "oxygens_on_one_Si": 8, "O_O_bonds": 0}, "structure_from_the_learned_potentials": {"cell_angstrom": [10.5, 10.5, 30.0], "elements": "O Si Si O O Si Si O O Si O O Si O O O O O Si O O O O O O O O O Si O O Si O O O Si Si O O O Si O O O Si O O Si O O Si Si Si O Si O O O O Si O O Si Si Si O Si Si O O O O O O Hf O Hf Hf O O O O Hf Hf O Hf O O O O O O Hf Hf O O Hf Hf O O Hf O O Hf Hf O O O O Hf Hf O O Hf O O Hf O O O O O Hf O O Hf O Hf O Hf O O O O Hf O O O Hf O O O O Hf O Ba Ba O Pb O O O Pb Ba Ba Ba Ba O O O", "tags": "0111010000010110100011110101010100000000111101111010001110010101110110011122112221212211122212112211221222211112112111221212121112222212112211211111111111111111", "positions_angstrom": [[0.079, 10.281, 7.846], [2.891, 3.08, 12.429], [8.606, 6.02, 10.27], [0.748, 3.402, 9.938], [1.404, 2.57, 7.642], [7.198, 3.761, 9.116], [5.028, 10.358, 7.21], [2.867, 2.865, 5.532], [10.083, 4.404, 7.866], [9.795, 4.608, 6.254], [2.537, 8.238, 8.614], [7.815, 5.274, 9.046], [1.362, 2.436, 6.021], [5.058, 8.249, 16.218], [3.997, 9.954, 11.118], [9.0, 10.304, 5.687], [7.636, 7.208, 10.774], [5.268, 10.115, 8.79], [1.043, 3.939, 8.442], [8.203, 4.44, 5.903], [8.585, 9.306, 9.511], [9.129, 9.026, 12.055], [9.911, 2.749, 12.097], [0.698, 8.968, 10.349], [4.459, 1.349, 6.907], [1.05, 8.533, 13.011], [0.972, 0.906, 5.63], [4.028, 6.712, 12.335], [0.024, 10.211, 6.209], [10.097, 6.591, 10.173], [4.045, 9.175, 6.677], [5.816, 2.727, 11.391], [6.815, 3.069, 7.686], [0.403, 8.743, 5.687], [2.076, 5.134, 8.047], [9.358, 0.05, 8.898], [3.682, 5.298, 8.269], [0.218, 3.483, 5.494], [10.279, 6.094, 5.804], [7.656, 1.917, 5.568], [3.261, 5.935, 11.187], [7.171, 1.989, 18.706], [8.31, 2.908, 9.958], [2.147, 2.067, 11.35], [0.621, 7.326, 6.428], [4.019, 5.437, 9.833], [8.671, 4.972, 11.564], [5.389, 10.282, 10.451], [6.584, 9.47, 11.191], [2.228, 7.192, 6.217], [0.254, 9.395, 11.925], [4.264, 2.882, 6.378], [7.805, 0.562, 6.432], [8.265, 0.832, 7.977], [8.523, 3.349, 11.511], [4.52, 2.893, 12.311], [5.947, 3.788, 10.16], [6.435, 10.212, 6.428], [4.238, 3.925, 7.636], [5.145, 9.635, 17.04], [4.31, 6.599, 7.516], [1.947, 6.717, 10.597], [3.308, 7.849, 7.226], [0.48, 1.959, 11.063], [0.967, 7.525, 9.516], [10.181, 1.06, 9.885], [7.058, 3.302, 6.115], [8.0, 8.761, 10.924], [2.57, 4.612, 11.925], [5.545, 3.432, 5.499], [0.199, 7.421, 8.012], [7.183, 2.874, 12.322], [9.704, 7.341, 20.865], [0.175, 4.77, 15.2], [4.18, 3.772, 22.98], [0.298, 3.775, 24.455], [5.802, 8.936, 20.415], [10.407, 5.534, 16.994], [5.596, 5.527, 22.498], [3.066, 5.522, 22.692], [2.74, 0.271, 24.503], [4.398, 3.749, 20.856], [6.844, 2.021, 24.081], [0.636, 5.52, 20.415], [8.317, 5.522, 22.693], [6.845, 9.02, 24.081], [3.96, 0.276, 16.805], [6.986, 7.224, 20.71], [9.661, 0.267, 20.833], [7.989, 7.27, 24.504], [5.549, 3.775, 24.453], [5.593, 2.025, 22.495], [3.106, 3.729, 19.191], [1.595, 9.02, 24.082], [6.934, 0.318, 20.666], [1.722, 0.299, 20.646], [1.594, 5.521, 24.083], [4.181, 7.272, 22.982], [1.574, 4.945, 18.319], [4.501, 2.128, 18.795], [1.594, 2.021, 24.081], [0.299, 0.275, 24.454], [9.667, 1.923, 18.863], [9.432, 3.772, 22.981], [9.431, 7.274, 22.981], [0.298, 7.276, 24.457], [0.344, 2.026, 22.497], [5.807, 1.327, 10.621], [7.288, 8.979, 18.948], [8.421, 7.287, 19.264], [5.729, 5.55, 20.31], [3.067, 9.021, 22.693], [1.032, 7.169, 16.491], [8.453, 3.714, 19.044], [7.99, 0.271, 24.503], [1.746, 3.791, 20.682], [8.35, 0.265, 19.267], [6.922, 3.798, 20.489], [2.739, 7.269, 24.505], [3.066, 2.024, 22.692], [9.69, 3.702, 20.787], [8.316, 9.022, 22.693], [3.136, 0.346, 19.08], [2.74, 3.771, 24.506], [9.748, 9.075, 18.85], [9.43, 0.273, 22.98], [4.392, 0.278, 20.78], [5.821, 2.069, 20.391], [9.684, 5.568, 19.04], [4.18, 0.273, 22.98], [5.548, 0.276, 24.453], [0.346, 5.526, 22.498], [8.317, 2.023, 22.691], [5.548, 7.275, 24.456], [0.699, 9.011, 20.319], [0.345, 9.025, 22.497], [1.657, 7.212, 20.252], [4.734, 9.331, 18.651], [6.845, 5.521, 24.082], [5.595, 9.025, 22.498], [4.509, 7.294, 20.755], [7.137, 5.673, 18.738], [7.99, 3.771, 24.505], [0.557, 2.006, 20.364], [2.34, 2.819, 13.884], [0.332, 2.372, 15.132], [6.658, 6.107, 16.332], [0.498, 0.485, 12.089], [5.668, 1.987, 16.756], [1.858, 9.397, 18.577], [6.528, 10.48, 16.827], [8.887, 7.096, 17.033], [10.311, 8.893, 16.619], [3.082, 7.214, 18.026], [0.469, 5.973, 12.983], [2.412, 0.273, 9.252], [3.643, 8.855, 13.414], [1.968, 2.027, 18.757], [8.82, 4.104, 17.099], [4.491, 5.146, 18.672]]}, "structure_after_r2SCAN": {"cell_angstrom": [10.5, 10.5, 30.0], "elements": "O Si Si O O Si Si O O Si O O Si O O O O O Si O O O O O O O O O Si O O Si O O O Si Si O O O Si O O O Si O O Si O O Si Si Si O Si O O O O Si O O Si Si Si O Si Si O O O O O O Hf O Hf Hf O O O O Hf Hf O Hf O O O O O O Hf Hf O O Hf Hf O O Hf O O Hf Hf O O O O Hf Hf O O Hf O O Hf O O O O O Hf O O Hf O Hf O Hf O O O O Hf O O O Hf O O O O Hf O Ba Ba O Pb O O O Pb Ba Ba Ba Ba O O O", "tags": "0111010000010110100011110101010100000000111101111010001110010101110110011122112221212211122212112211221222211112112111221212121112222212112211211111111111111111", "positions_angstrom": [[0.079, 10.281, 7.846], [2.865, 3.065, 12.399], [8.59, 6.037, 10.235], [0.747, 3.392, 9.928], [1.404, 2.57, 7.642], [7.206, 3.782, 9.101], [5.028, 10.358, 7.21], [2.867, 2.865, 5.532], [10.083, 4.404, 7.866], [9.795, 4.608, 6.254], [2.537, 8.238, 8.614], [7.815, 5.292, 8.996], [1.362, 2.436, 6.021], [4.279, 8.057, 15.438], [3.927, 10.18, 11.014], [9.0, 10.304, 5.687], [7.598, 7.205, 10.732], [5.268, 10.115, 8.79], [1.043, 3.939, 8.442], [8.203, 4.44, 5.903], [8.526, 9.308, 9.451], [9.004, 9.135, 11.968], [9.886, 2.725, 12.044], [0.65, 8.99, 10.307], [4.459, 1.349, 6.907], [0.845, 8.485, 12.948], [0.972, 0.906, 5.63], [4.006, 6.68, 12.306], [0.024, 10.211, 6.209], [10.071, 6.623, 10.151], [4.045, 9.175, 6.677], [5.822, 2.75, 11.344], [6.815, 3.069, 7.686], [0.403, 8.743, 5.687], [2.076, 5.134, 8.047], [9.358, 0.05, 8.898], [3.682, 5.298, 8.269], [0.218, 3.483, 5.494], [10.279, 6.094, 5.804], [7.656, 1.917, 5.568], [3.235, 5.92, 11.165], [5.83, 1.969, 17.699], [8.309, 2.936, 9.946], [2.119, 2.03, 11.348], [0.621, 7.326, 6.428], [4.021, 5.437, 9.821], [8.655, 4.995, 11.518], [5.372, 10.35, 10.421], [6.467, 9.413, 11.145], [2.228, 7.192, 6.217], [0.141, 9.396, 11.872], [4.264, 2.882, 6.378], [7.805, 0.562, 6.432], [8.265, 0.832, 7.977], [8.517, 3.378, 11.506], [4.5, 2.873, 12.234], [5.936, 3.814, 10.117], [6.435, 10.212, 6.428], [4.238, 3.925, 7.636], [4.265, 9.497, 16.167], [4.31, 6.599, 7.516], [1.934, 6.726, 10.574], [3.308, 7.849, 7.226], [0.465, 1.954, 11.044], [0.952, 7.531, 9.517], [10.171, 1.059, 9.869], [7.058, 3.302, 6.115], [7.902, 8.772, 10.853], [2.555, 4.569, 11.841], [5.545, 3.432, 5.499], [0.199, 7.421, 8.012], [7.156, 2.949, 12.294], [8.356, 7.244, 19.756], [-0.622, 4.181, 14.555], [2.804, 3.65, 21.882], [-1.077, 3.653, 23.356], [4.495, 8.775, 19.368], [9.146, 5.251, 16.025], [4.22, 5.405, 21.399], [1.69, 5.4, 21.594], [1.364, 0.149, 23.404], [3.038, 3.611, 19.758], [5.468, 1.899, 22.982], [-0.655, 5.406, 19.356], [6.942, 5.4, 21.594], [5.469, 8.898, 22.982], [3.186, 0.033, 15.39], [5.653, 7.061, 19.634], [8.299, 0.136, 19.689], [6.614, 7.148, 23.406], [4.173, 3.653, 23.354], [4.217, 1.903, 21.397], [1.792, 3.595, 18.124], [0.219, 8.898, 22.984], [5.572, 0.186, 19.497], [0.37, 0.198, 19.58], [0.219, 5.399, 22.984], [2.806, 7.15, 21.883], [0.295, 4.847, 17.32], [3.15, 1.949, 17.672], [0.219, 1.899, 22.982], [-1.077, 0.153, 23.355], [8.333, 1.788, 17.707], [8.056, 3.65, 21.882], [8.055, 7.152, 21.882], [-1.078, 7.154, 23.358], [-1.032, 1.904, 21.398], [5.944, 1.342, 10.592], [5.926, 8.776, 17.883], [7.085, 7.124, 18.149], [4.394, 5.415, 19.231], [1.691, 8.899, 21.594], [-0.281, 6.876, 15.322], [7.071, 3.631, 18.003], [6.614, 0.149, 23.405], [0.396, 3.625, 19.587], [6.94, 0.15, 18.047], [5.562, 3.694, 19.481], [1.364, 7.147, 23.407], [1.69, 1.902, 21.593], [8.331, 3.549, 19.694], [6.941, 8.9, 21.594], [1.791, 0.227, 18.127], [1.365, 3.649, 23.408], [8.4, 8.938, 17.697], [8.055, 0.151, 21.881], [3.039, 0.19, 19.748], [4.476, 1.949, 19.318], [8.388, 5.416, 18.002], [2.804, 0.151, 21.881], [4.172, 0.154, 23.355], [-1.03, 5.404, 21.4], [6.941, 1.901, 21.592], [4.172, 7.153, 23.358], [-0.702, 8.908, 19.209], [-1.031, 8.903, 21.398], [0.302, 7.126, 19.119], [3.436, 9.341, 17.617], [5.47, 5.399, 22.984], [4.22, 8.903, 21.399], [3.154, 7.183, 19.627], [5.824, 5.488, 17.688], [6.615, 3.649, 23.406], [-0.854, 1.877, 19.258], [2.373, 2.874, 13.886], [0.108, 1.892, 14.814], [5.498, 5.69, 15.127], [0.444, 0.477, 12.087], [4.501, 1.917, 15.688], [0.557, 9.316, 17.47], [5.632, 10.426, 16.112], [7.622, 6.893, 15.956], [8.958, 8.65, 15.475], [1.825, 7.137, 16.973], [0.421, 5.848, 12.978], [2.387, 0.304, 9.174], [3.339, 9.015, 13.148], [0.628, 1.888, 17.587], [7.43, 4.045, 16.042], [3.158, 5.0, 17.589]]}, "run_times": ["melt and quench of 2 cells with the learned potential PET-MAD, 64 runs (160 atoms): 2,989 to 5,808 s each on 4 vCPUs (AMD EPYC, Intel Xeon).", "r²SCAN relaxation, 128 runs (160 atoms): 133 to 1,210 s each on 16 vCPUs (AMD EPYC, Intel Xeon).", "HSE06 single point, 4 runs (160 atoms): 426 to 1,100 s each on 16 vCPUs (AMD EPYC, Intel Xeon)."]}